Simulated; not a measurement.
{"formula": "PrScO3", "space_group": "Pnma", "property": "the electronic and static permittivities, Born charges and optical vibrations at Γ", "method": {"name": "the dielectric response, starting from the crystal as relaxed in revPBE", "program": "our DFT code", "run_in": "revPBE", "as_run": ["Our DFT code calculated the response to a field and the vibrations at Γ by perturbation theory in revPBE, for the relaxed crystal."], "by_quantity": ["birefringence: revPBE, of the electrons alone, at long wavelengths; in size", "refractive index: revPBE, of the electrons alone, at long wavelengths"], "in_general": "Perturbation theory gives the electronic permittivity and, except in most magnets, the Born charges. Where it can't take the ground state's functional, another stands in. Harmonic vibrations give the ions' part. Against measurements, r²SCAN's electronic permittivity was typically 5% off (HSE06's 2%), at worst 31% high or 66% low, and the top frequency 3%. Across 120 crystals, r²SCAN's static permittivity was typically 4% off below 20, and 21% above. Our DFT code gives the electrons' response and force constants. A repeat uses VASP. Our own scripts take slopes where runs give only forces or Berry phases, impose symmetry and sum rules, find the modes, and apply Gonze and Lee's formulas.", "caveats": ["Our PAW files hold the 4f electrons of Pr in the core, as those of a trivalent ion, so its 4f moments and levels are left out unless a method treats that shell by name."]}, "notes": ["Our DFT code calculated the response to a field and the vibrations at Γ by perturbation theory in revPBE, for the relaxed crystal."], "values": {"electronic_permittivity": 4.9, "static_permittivity": 29.7, "refractive_index": 2.214, "birefringence": 0.06, "lowest_optical_vibration_at_Γ_in_cm⁻¹": 87, "highest_vibration_at_Γ_without_the_longitudinal_shift_in_cm⁻¹": 623, "highest_vibration_at_Γ_with_the_longitudinal_shift_in_cm⁻¹": 623}, "structure": {"cell": {"a": 5.883, "b": 8.172, "c": 5.675}, "sites": [["Pr", "4c", 0.0536, 0.25, 0.4844], ["Sc", "4a", 0, 0, 0], ["O", "4c", 0.4611, 0.25, 0.6064], ["O", "8d", 0.202, 0.5567, 0.7017]], "relaxed_in": "revPBE", "starting_structure": "a measured one from the Crystallography Open Database"}, "notes_on_the_results": {"notes": ["Electronic permittivity ε∞, with the ions held: 4.95 along a, 4.75 along b and 5.02 along c, with a mean of 4.90. Well below the gap and above the vibrations, the mean gives a refractive index of 2.214, and the birefringence is 0.060.", "Born charges in e, as means over directions: Pr +4.01 (principal values +3.69, +3.97 and +4.38), Sc +4.05, O1 −2.70 (principal values −3.20, −2.91 and −2.01), O2 −2.68 (principal values −3.37, −2.49 and −2.19).", "Static permittivity, with the ions free and the cell held: 27.4 along a, 29.9 along b and 31.9 along c, with a mean of 29.7. Of the 24.8 that the ions add to the mean, 4.48 comes from the vibration at 156 cm⁻¹ (kinetic energy 54% O, 31% Pr and 15% Sc), 4.20 from that at 136 cm⁻¹ (65% O, 23% Pr and 12% Sc) and 2.84 from that at 262 cm⁻¹ (73% Sc and 27% O). The lowest vibration that adds 0.1 or more is at 97 cm⁻¹ (82% Pr and 14% Sc), and adds 0.18. The polar vibrations' mean frequency, weighted by what each adds and taken over inverse squares, is 187 cm⁻¹.", "Optical vibrations at Γ, without the longitudinal shift, run from 87 to 623 cm⁻¹, and number 57. The lowest one's kinetic energy is 83% Pr and 12% O, and the highest one's 100% O. With the field that a long polar wave brings, the polar vibrations reach 613 cm⁻¹ at most, so the highest frequency is still the 623 of one that isn't polar."]}, "run_times": {"this_calculation": ["Our DFT code, revPBE DFPT Γ-point phonons, permittivity and Born charges with their ground state (20 atoms, 36 k-points, 144-point k-mesh for the field's response in a reduced basis): 2.9 min on 16 vCPUs (Intel Xeon)."]}}